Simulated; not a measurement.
{"property": "adsorption energy", "adsorbate": "W(NtBu)2(NMe2)2", "adsorbate_name": "bis(tert-butylimido)bis(dimethylamido)tungsten", "adsorbate_formula": "C12H30N4W", "surface": "bare wurtzite ZnO(10-10)", "series": ["Adsorption of compounds of W on bare wurtzite ZnO(10-10), changing the ligands", "Adsorption of W(NtBu)2(NMe2)2 on the bare nonpolar faces of hexagonal semiconductors, changing the compound", "Adsorption of W(NtBu)2(NMe2)2 on bare oxides, changing the oxide"], "definition": "The energy of the slab with one adsorbate, less those of the relaxed clean slab and the free adsorbate, so that a negative one means binding. It has no zero-point, thermal or spin–orbit term.", "method": "Plane-wave PAW DFT, with a dipole correction and Gaussian smearing of 0.01 eV, extrapolated to none. r²SCAN+rVV10 relaxed the slabs at a cutoff of 570 eV with the Γ point. rev-vdW-DF2, RPBE-D3, HSE06-D3 and ωB97M-V are self-consistent single points on those structures, at 510 eV (570 for ωB97M-V). D3 is the dftd3 library's, with zero damping for RPBE and Becke–Johnson damping for HSE06. The free adsorbate is in a box, at Γ, relaxed from a conformer that the learned potential OrbMol chose. The DFT code's cutoffs are the middle of a smooth edge, and its single points have its search for lower electronic states. The slab's runs have no spin, and that with the adsorbate was tested for a magnetic state.", "slab": "The slab was cut from the bulk crystal, with 4 bilayers, of which the lowest 2 are held. Its back is bare and relaxed. Its pattern was then repeated in a wider cell. Its cell has 88 Zn and 88 O, and one adsorbate on one side, which is 0.54 per nm².", "search": "The learned potential PET-MAD with D3 and another learned potential proposed poses from 240 starts and 48 further moves. DFT took a few steps in 8 trials, and went on to relax 2. The search was for the whole molecule, and didn't look for its reactions, whose products may lie much lower. Starts were put in contact, so a barrier may lie between the gas and a structure here.", "known_errors": "Against 25 measured energies of small molecules on bare MgO, TiO₂ and ZnO, r²SCAN+rVV10 passed our check. It missed them by 0.12 eV on average (20% of their mean), always binding too strongly, and changes between like cases by 0.08 eV (23%). The other methods' errors in the energies were 9% in rev-vdW-DF2, 17% in RPBE-D3, 24% in HSE06-D3 and 19% in ωB97M-V. None of those adsorbates had W, so this case counts as unchecked. In 76 adsorptions of molecules on silicon and, less often, its oxide and nitride, mostly weak ones, the mean differences from our values corrected to CCSD(T) were 8% (0.05 eV) for r²SCAN+rVV10, 10% for rev-vdW-DF2, 12% for ωB97M-V, 15% for RPBE-D3 and 17% for HSE06-D3. In 70 random cases, two searches that were at least as thorough as this one differed by over 0.05 eV in five (by up to 1.2 eV, or about 50%), and in a sixth only one of them found a minimum with the molecule whole. So a lower structure is missed in a few per cent or more. In 25 cases, 1.3 to 2 times the area moved the energy by 0.02 eV on average (1%), and 0.19 at most. In 27 cases on nine crystalline faces, a slab half as thick again moved it by 0.01 eV on average (1%) and 0.08 at most, but on rutile TiO₂(110) the thickness moved it by up to 0.3 eV (12%).", "adsorption_energy_eV": {"r²SCAN+rVV10": -3.42, "rev-vdW-DF2": -2.79, "RPBE-D3": -3.33, "HSE06-D3": -3.48, "ωB97M-V": -3.56}, "agreement": "The 5 functionals agree on the sign. They span 0.77 eV, or 23% of r²SCAN+rVV10's value.", "log10_of_the_desorption_rate_per_s": {"about": "Only an estimate, which takes the binding energy for the barrier. Its prefactor of 1e16 per second is assumed, and could be off by two or three powers of ten. Each 0.1 eV of error in the energy is about another, and r²SCAN+rVV10 mostly binds too strongly, so the true rate is probably higher, and may lie outside the range. A reaction may come first.", "150 °C": {"r²SCAN+rVV10": -25, "range_over_the_functionals": [-26, -17]}, "300 °C": {"r²SCAN+rVV10": -14, "range_over_the_functionals": [-15, -9]}}, "in_r²SCAN+rVV10": {"geometry": {"about": "A bond here is a distance within 0.4 Å of the sum of two covalent radii, or 0.3 Å with H.", "binding": "Its W is bonded to 1 O of the surface; 2 of its N are each bonded to 1 Zn of the surface.", "bonds_to_the_surface": {"adsorbate W (which had bonds to 4 N) to surface O (which had bonds to 3 Zn)": {"ang": [2.11], "bond_index_ICOBI": [0.47]}, "adsorbate N (which had bonds to 2 C and 1 W) to surface Zn (which had bonds to 3 O)": {"ang": [1.99, 2.04], "bond_index_ICOBI": [0.28, 0.26]}}, "height_of_its_lowest_N_over_the_outermost_O_ang": 1.86, "its_most_changed_bonds_free_and_adsorbed_ang": {"W–N": [[1.965, 2.2], [1.965, 2.163], [1.766, 1.747], [1.766, 1.765]], "C–N": [[1.45, 1.48], [1.45, 1.476], [1.45, 1.472], [1.451, 1.47]]}, "largest_move_in_the_slab_but_for_H_ang": {"Zn": 0.45}, "shortest_distance_to_its_periodic_images_ang": 5.95}, "parts_of_the_energy_eV": {"straining_the_slab": 0.83, "straining_the_adsorbate": 2.24, "between_its_periodic_images_without_the_slab": -0.01, "joining_the_two_in_those_shapes": -6.48}, "rVV10's_term_within_the_whole_eV": -1.09, "bader_charges_e": {"net_on_the_adsorbate's_atoms": 0.16, "at_its_closest_bonds_before_and_after": {"adsorbate W (which had bonds to 4 N)": [2.5, 2.54], "surface O (which had bonds to 3 Zn)": [-1.24, -1.31], "adsorbate N (which had bonds to 2 C and 1 W)": [-1.22, -1.19], "surface Zn (which had bonds to 3 O)": [1.24, 1.26]}}, "dipole_of_the_free_adsorbate_debye": 0.48, "shift_of_the_vacuum_level_on_adsorption_eV": -0.87, "structure": {"about": "In Å, from the slab's nearest atom, with z along the outward normal.", "cell_ang": [[14.2, 0.0, 0.0], [-4.99, 12.984, 0.0], [0.0, 0.0, 33.0]], "adsorbate": ["W -1.73 -1.43 2.27", "C -3.83 1.78 3.29", "C -4.16 0.29 3.26", "C -5.47 0.09 2.49", "C -4.28 -0.26 4.68", "N -3.11 -0.40 2.54", "H -3.73 2.16 2.27", "H -2.90 1.96 3.84", "H -4.63 2.33 3.79", "H -5.75 -0.97 2.45", "H -6.29 0.62 2.98", "H -5.34 0.49 1.48", "H -3.33 -0.14 5.21", "H -4.54 -1.32 4.67", "H -5.06 0.28 5.23", "C -1.68 -3.11 5.88", "C -0.61 -2.31 5.13", "C -0.33 -1.02 5.92", "C 0.67 -3.15 5.03", "N -1.08 -1.97 3.82", "H -2.61 -2.55 5.93", "H -1.88 -4.06 5.37", "H -1.35 -3.33 6.89", "H 0.45 -0.43 5.44", "H -1.23 -0.41 5.99", "H 0.01 -1.27 6.93", "H 0.49 -4.06 4.45", "H 1.02 -3.44 6.03", "H 1.47 -2.59 4.54", "C -1.83 -4.41 2.10", "N -2.77 -3.29 1.90", "C -3.90 -3.52 2.84", "H -2.31 -5.36 1.83", "H -0.91 -4.26 1.51", "H -1.53 -4.48 3.15", "H -4.34 -4.50 2.64", "H -4.66 -2.76 2.68", "H -3.56 -3.47 3.88", "C -0.24 1.32 2.55", "N -0.06 -0.02 1.99", "C 1.24 -0.55 2.43", "H -1.16 1.77 2.17", "H 0.61 1.97 2.29", "H -0.33 1.29 3.65", "H 1.36 -1.58 2.09", "H 1.31 -0.56 3.53", "H 2.06 0.06 2.04"], "nearest_atoms_of_the_slab": ["Zn 0.00 0.00 0.00", "Zn -3.67 -3.53 0.08", "O -1.44 -1.44 0.18", "O 0.81 -3.65 0.07", "Zn -1.69 -5.99 -0.35", "O -3.55 1.07 -0.05", "Zn -6.02 -1.28 -0.26", "Zn 2.15 -2.42 -0.32", "Zn -5.13 1.80 -0.84", "O -2.99 -7.24 0.03", "O -6.56 0.45 -0.93", "Zn -0.72 -2.96 -0.87", "O -5.08 -4.80 0.02", "O -2.15 -4.26 -1.00", "Zn -2.23 2.31 -0.37", "O 2.41 2.21 0.06", "Zn 3.04 0.61 -0.78", "O 1.57 -0.71 -0.92", "O -0.56 1.60 -0.94", "O 4.59 -0.16 0.04", "Zn 0.86 2.96 -0.79", "O -5.78 3.38 0.04", "O -7.37 -2.50 0.06", "Zn -2.94 -0.56 -0.81", "Zn 1.47 -5.26 -0.76", "O 0.21 4.57 0.03", "O -4.34 -1.92 -0.88", "Zn -8.27 1.05 -0.32"]}}, "orbital_levels_from_the_vacuum_eV": {"about": "A thin slab's edges differ from a thick crystal's, and may be those of either face. An empty level within 1.2 eV of the vacuum is left out.", "r²SCAN+rVV10": {"clean_slab_over_the_whole_zone": {"highest_filled": -5.9, "lowest_empty": -4.64}, "free_adsorbate": {"highest_filled": -4.67}, "with_the_adsorbate_on_the_mesh": {"highest_filled": -5.05, "lowest_empty": -3.75, "shares_of_those_on_the_adsorbate": [0.0, 0.02]}}, "HSE06": {"clean_slab_over_the_whole_zone": {"highest_filled": -6.7, "lowest_empty": -4.16}, "free_adsorbate": {"highest_filled": -5.24}, "with_the_adsorbate_on_the_mesh": {"highest_filled": -5.91, "lowest_empty": -3.33, "shares_of_those_on_the_adsorbate": [0.01, 0.02]}}}, "runs_below": "They are those on the slab with its adsorbate, and any that ran out of memory. The references' had like inputs, and are left out with their warnings. The first steps were stopped after six on purpose, which the DFT code can call a failure.", "run_times": ["relaxations with a learned potential, and not DFT (223 atoms): 65 s on one shared H100.", "search for poses with the learned potential PET-MAD-S 1.6.0 and D3 (223 atoms): 3,713 s on 16 vCPUs (Intel Xeon).", "r²SCAN+rVV10 first steps from several poses in the DFT code, 2 runs (223 atoms): 1,322 to 2,749 s each on 8 vCPUs (Intel Xeon).", "r²SCAN+rVV10 relaxation, 2 runs (223 atoms): 304 to 359 s each on 8 vCPUs (AMD EPYC).", "r²SCAN+rVV10 single point (223 atoms): 565 s on 16 vCPUs (AMD EPYC).", "rev-vdW-DF2 and RPBE single points (223 atoms): 88 s on 8 vCPUs (AMD EPYC).", "HSE06 single point (223 atoms): 676 s on 16 vCPUs (AMD EPYC).", "ωB97M-V single point (223 atoms): 4,836 s on 16 vCPUs (Intel Xeon)."]}